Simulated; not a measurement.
{"material": "amorphous Ta₆₇Si₁₇Ti₁₆ oxide", "family": "optical oxide films and glasses", "design": {"base": "Ta", "second": "Si", "second_percent": 17, "third": "Ti", "third_percent": 16, "fourth": null, "fourth_percent": 0}, "nominal_atomic_percent": {"O": 70.01, "Si": 5.1, "Ta": 20.09, "Ti": 4.8}, "method": "One cell of this glass, which learned potentials quenched from the melt and DFT then relaxed. One cell's values scatter about the glass's. Springs kept the hot anions from pairing. So fast a quench leaves more disorder than a real glass has, and the composition may really crystallise or unmix. VASP then calculated the cells in r²SCAN+rVV10 at one k-point, without spin. A cell counts as relaxed if no force is over 0.15 eV/Å. A learned potential proposes how the ions follow a strain or a field, and directions in which it slides are pinned. That can leave one cell's modulus a fifth too high. The moduli are Voigt's averages, an upper bound. Neighbours are counted within 1.32 times the cation's usual distance to its three nearest anions, and their means are over the cations. The mean bond length averages each kind of bond's median. The formation energy is from the elements' crystals and molecules, whose runs had their own cutoff and k-meshes, with no correction. The electrons' responses are plain r²SCAN's. The spectrum is of independent electrons on a finer mesh, with the empty bands raised by HSE06's shift. Tauc's line is fitted where α is 30,000 to 200,000 per cm, and no gap is given where it ends well below the cells' lowest transitions. The index is at 633 nm, from ε∞ in a finite field, with that spectrum's dispersion.", "check_against_measurements": {"summary": "Against measurements on dense films and bulk glasses of oxides and oxynitrides, this method's mean error, and its root-mean-square error in a change, were: density 1% low and 5% (45 cases); Young's modulus 18% low and 21% (29 cases); index 1% high and 3% (34 cases); dielectric constant κ 3% low and 37% (76 cases); Tauc gap 13% low and 23% (31 cases, and 1 with no value). Over amorphous materials of all sorts, they were 1% high and 2% for 50 bond lengths, and 1% high and 13% for 53 coordination numbers. No formation energy or thermal conductivity was compared.", "properties": {"density": {"bar": "met", "least_change_taken_as_resolved": "12%"}, "Young's modulus": {"bar": "missed, with an error in a change of 21% (23% among films), against a bar of 11% and 64% for predicting no change", "least_change_taken_as_resolved": "26%"}, "refractive index": {"bar": "missed, with an error in a change of 4.1% among films, against a bar of 3.5% and 19% for predicting no change", "least_change_taken_as_resolved": "7%"}, "dielectric constant κ": {"bar": "missed, with an error in a change of 37% (45% among films), against a bar of 15% and 90% for predicting no change", "least_change_taken_as_resolved": "57%"}, "Tauc gap": {"bar": "missed, with an error in a change of 23%, against a bar of 9% and 39% for predicting no change", "least_change_taken_as_resolved": "26%"}, "mean bond length": {"bar": "missed, with an error in a change of 2.7% among films, against a bar of 2% and 22% for predicting no change", "least_change_taken_as_resolved": "4%"}, "mean coordination number": {"bar": "missed, with an error in a change of 13% (15% among films), against a bar of 10% and 69% for predicting no change", "least_change_taken_as_resolved": "17%"}}}, "atoms_in_the_cell": {"O": 70, "Si": 5, "Ta": 20, "Ti": 5}, "density_g_per_cm3": 6.805, "youngs_modulus_gpa": 91.427, "mean_coordination": 5.5, "mean_bond_length_angstrom": 1.915, "formation_energy_ev_per_atom": -3.071, "static_dielectric_constant": 19.226, "refractive_index": 2.135, "tauc_gap_ev": 4.401, "bulk_modulus_gpa": 74.655, "shear_modulus_gpa": 35.276, "electronic_dielectric_constant": 4.371, "hse06_gap_between_levels_at_gamma_ev": 4.249, "failures": [], "structure_from_the_learned_potential": {"cubic_cell_side_angstrom": 10.854, "positions_angstrom": {"O": [[8.265, 8.1, 5.867], [1.998, 2.893, 4.478], [2.375, 7.623, 9.709], [3.044, 6.83, 7.284], [8.523, 5.109, 1.184], [3.133, 2.563, 1.228], [0.994, 4.979, 5.351], [2.089, 3.463, 7.392], [6.311, 10.601, 6.134], [3.883, 4.663, 5.823], [10.481, 6.483, 2.367], [7.66, 1.744, 1.414], [3.22, 0.717, 3.8], [0.11, 1.89, 0.424], [3.928, 9.486, 7.023], [9.179, 5.015, 5.034], [1.877, 9.32, 3.694], [9.828, 10.222, 7.363], [6.461, 4.99, 4.623], [3.703, 9.79, 1.944], [6.126, 6.209, 10.357], [1.169, 4.132, 0.165], [5.258, 3.528, 0.268], [1.899, 0.852, 6.129], [10.711, 9.257, 10.177], [10.41, 9.406, 2.581], [5.845, 7.998, 1.978], [3.411, 5.631, 0.567], [6.484, 2.828, 6.636], [9.201, 0.252, 10.277], [6.052, 7.415, 4.881], [1.723, 7.704, 1.238], [5.871, 8.0, 7.62], [7.206, 9.913, 0.159], [6.798, 2.176, 3.907], [5.188, 5.327, 8.134], [4.42, 9.177, 10.583], [6.28, 10.753, 2.644], [1.153, 8.922, 6.815], [2.19, 1.64, 9.873], [7.561, 5.841, 6.997], [5.475, 0.895, 0.047], [4.542, 1.486, 8.5], [10.638, 3.598, 2.938], [4.397, 9.297, 4.443], [10.202, 2.324, 5.836], [8.154, 5.4, 9.399], [3.459, 3.747, 9.367], [8.675, 7.763, 0.976], [4.356, 3.49, 3.541], [7.508, 3.024, 10.063], [2.083, 9.999, 9.255], [8.802, 0.523, 3.36], [0.539, 1.092, 2.877], [8.115, 8.04, 9.068], [10.508, 10.505, 4.995], [10.427, 3.993, 8.662], [6.05, 5.052, 1.887], [10.609, 6.387, 10.352], [10.199, 7.023, 7.569], [2.027, 6.69, 3.942], [1.583, 10.636, 0.743], [7.925, 6.658, 3.231], [4.184, 5.89, 3.204], [7.059, 0.807, 8.564], [1.753, 5.373, 8.936], [4.334, 1.95, 5.744], [2.188, 4.413, 2.477], [10.621, 7.771, 4.817], [0.282, 1.417, 8.45]], "Si": [[7.392, 1.085, 2.849], [8.931, 6.476, 1.97], [3.29, 10.003, 3.526], [10.32, 10.802, 3.379], [2.871, 1.654, 5.071]], "Ta": [[4.151, 4.313, 1.734], [9.999, 8.51, 6.442], [5.709, 3.302, 4.939], [7.421, 1.183, 10.397], [2.572, 9.131, 0.192], [7.012, 4.665, 0.14], [6.66, 6.552, 8.494], [3.396, 5.003, 7.693], [0.728, 7.856, 3.217], [1.065, 2.689, 1.909], [2.622, 4.91, 4.31], [0.423, 0.337, 10.142], [0.059, 0.785, 6.549], [8.853, 8.976, 10.444], [5.599, 9.645, 1.223], [5.488, 8.969, 5.975], [1.312, 3.287, 9.084], [2.544, 8.601, 7.896], [1.64, 6.048, 10.787], [4.045, 2.128, 10.226]], "Ti": [[7.864, 6.277, 5.263], [5.848, 1.245, 7.261], [9.881, 5.704, 8.854], [10.543, 3.89, 4.792], [5.874, 6.544, 3.202]]}}, "structure_relaxed_by_dft": {"cubic_cell_side_angstrom": 10.769, "positions_angstrom": {"O": [[8.074, 8.172, 5.87], [1.965, 2.855, 4.358], [2.296, 7.605, 9.596], [3.084, 6.815, 7.208], [8.494, 4.94, 1.243], [3.063, 2.56, 1.244], [0.997, 4.923, 5.328], [2.123, 3.445, 7.285], [6.31, 10.562, 6.006], [3.9, 4.637, 5.756], [10.479, 6.355, 2.282], [7.561, 1.789, 1.384], [3.251, 0.685, 3.754], [0.074, 1.862, 0.506], [3.977, 9.476, 6.97], [9.102, 4.982, 5.011], [1.828, 9.275, 3.695], [9.749, 10.159, 7.402], [6.456, 4.955, 4.686], [3.678, 9.62, 1.938], [6.058, 6.119, 10.337], [1.091, 4.121, 0.106], [5.214, 3.446, 0.304], [1.852, 0.836, 6.054], [10.745, 9.193, 10.223], [10.302, 9.328, 2.51], [5.856, 7.922, 1.949], [3.35, 5.592, 0.511], [6.402, 2.781, 6.643], [9.159, 0.226, 10.183], [6.021, 7.289, 4.867], [1.703, 7.646, 1.236], [5.852, 7.951, 7.629], [7.214, 9.781, 0.183], [6.704, 2.194, 3.89], [5.237, 5.246, 8.007], [4.388, 9.073, 10.453], [6.184, 10.694, 2.614], [1.159, 8.924, 6.682], [2.116, 1.689, 9.789], [7.771, 5.852, 7.093], [5.413, 0.82, 0.068], [4.45, 1.393, 8.459], [10.513, 3.577, 2.939], [4.392, 9.148, 4.427], [10.059, 2.288, 5.792], [8.063, 5.289, 9.425], [3.488, 3.72, 9.278], [8.616, 7.599, 0.979], [4.284, 3.5, 3.522], [7.408, 2.936, 9.888], [2.078, 9.99, 9.141], [8.695, 0.527, 3.32], [0.532, 1.057, 2.942], [8.149, 7.916, 9.014], [10.329, 10.36, 4.993], [10.342, 4.071, 8.427], [6.011, 4.991, 1.911], [10.479, 6.382, 10.099], [10.192, 7.035, 7.388], [2.026, 6.7, 3.989], [1.668, 10.638, 0.755], [7.916, 6.585, 3.251], [4.133, 5.902, 3.152], [6.953, 0.671, 8.497], [1.804, 5.348, 8.845], [4.257, 1.942, 5.724], [2.117, 4.447, 2.445], [10.393, 7.681, 4.69], [0.242, 1.495, 8.388]], "Si": [[7.289, 1.116, 2.822], [8.9, 6.331, 1.98], [3.287, 9.874, 3.522], [10.195, 10.695, 3.367], [2.829, 1.624, 5.001]], "Ta": [[4.09, 4.323, 1.702], [9.876, 8.533, 6.313], [5.616, 3.3, 4.954], [7.366, 1.113, 10.296], [2.542, 9.073, 0.172], [6.985, 4.541, 0.172], [6.622, 6.483, 8.509], [3.404, 4.979, 7.634], [0.72, 7.792, 3.172], [1.063, 2.65, 1.972], [2.613, 4.901, 4.272], [0.443, 0.381, 10.088], [0.03, 0.783, 6.535], [8.877, 8.849, 10.41], [5.553, 9.578, 1.18], [5.557, 8.883, 5.945], [1.271, 3.323, 8.956], [2.544, 8.59, 7.78], [1.539, 6.036, 10.677], [3.992, 2.094, 10.154]], "Ti": [[7.798, 6.245, 5.277], [5.759, 1.183, 7.206], [9.659, 5.727, 8.597], [10.438, 3.853, 4.776], [5.853, 6.505, 3.15]]}}, "run_times": ["melt and quench on the learned potential PET-MAD-S 1.6 (with VASP's single points, to correct its pressure), 6 runs (97 to 100 atoms): 6,070 to 6,892 s each on 4 vCPUs (AMD EPYC).", "r²SCAN+rVV10 relaxation in VASP, 6 runs (97 to 100 atoms): 470 to 1,885 s each on 16 vCPUs (AMD EPYC).", "r²SCAN response to a field in VASP, 4 runs (97 to 100 atoms): 1,721 to 3,291 s each on 16 vCPUs (AMD EPYC).", "r²SCAN+rVV10 force constants in VASP, 4 runs (97 to 100 atoms): 657 to 1,063 s each on 16 vCPUs (AMD EPYC, Intel Xeon).", "r²SCAN+rVV10 elastic constants in VASP, 6 runs (97 to 100 atoms): 862 to 1,992 s each on 16 vCPUs (AMD EPYC, Intel Xeon).", "HSE06 levels in VASP, 4 runs (97 to 100 atoms): 216 to 266 s each on 16 vCPUs (AMD EPYC, Intel Xeon).", "r²SCAN optical spectrum in VASP, 4 runs (97 to 100 atoms): 618 to 709 s each on 16 vCPUs (AMD EPYC, Intel Xeon).", "r²SCAN response to a field in VASP (again, by damped steps, as the Born charges had missed their sum rule) (100 atoms): 2,523 s on 16 vCPUs (Intel Xeon)."]}